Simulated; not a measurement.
{"formula": "MnPt4Cu3", "space_group": "I4/mmm", "property": "orbital make-up of the electronic states", "method": {"name": "r²SCAN, with Löwdin's projections of the states", "program": "our DFT code", "known_error": "In our tests on 61 crystals, our DFT code and VASP agreed within 0.05 eV on a centre and 1 point on a share nine times in ten, but another choice of orbitals often changes a share by 10 to 60% of itself, and typically moves a centre by 0.1 eV, or by 0.3 for an early metal's d and 0.7 for a metal's p."}, "notes": ["Our DFT code projects the states on free atoms' orbitals, made orthogonal by Löwdin's method, and our own script averages over energy, so counts and shares are approximate.", "A shell's centre is the mean energy of the middle 80% of its filled states, over all its element's atoms, and its marks are the means around their 10% and 90% points. Its count includes its share of the bonds, so a formally empty shell has one too.", "Energies are from the Fermi level, and states are counted down to −12 eV. A shell may have gaps between its marks, so its centre is a mean and needn't be a level. Weight in a distant band can pull a mark far out, and the centre too.", "Densities of states are of both spins, and are converged to about 5%, except beside narrow peaks and in dips. Those at the Fermi level are averaged over about 0.1 eV, so beside a steep edge they take in its tail.", "The rest of the states lies in shells that aren't named, such as most elements' outer s, or in no orbital, as between the atoms. Most metals' empty p shells aren't projected on, so their neighbours' counts and shares take in part of that weight.", "These states are calculated without spin–orbit coupling, which would split Pt 5d.", "The remaining notes are on the crystal's structure and ground state.", "r²SCAN can give a metal moments that are too large, or that the real one lacks, and can choose the wrong order."], "values": {"filled_shells": {"Mn 3d": {"electrons_per_atom": 5.5, "centre_eV": -2.92, "lower_mark_eV": -5.2, "upper_mark_eV": -0.9}, "Pt 5d": {"electrons_per_atom": 9.1, "centre_eV": -3.16, "lower_mark_eV": -5.5, "upper_mark_eV": -0.7}, "Cu 3d": {"electrons_per_atom": 9.7, "centre_eV": -2.39, "lower_mark_eV": -4.3, "upper_mark_eV": -1.0}}, "states_at_the_fermi_level_per_eV_per_atom": 0.41, "mean_states_per_eV_per_atom_in_ranges_from_the_fermi_level": {"−1.5 to 0 eV": 1.41, "−0.3 to 0 eV": 0.59, "0 to 0.3 eV": 0.39, "0 to 1.5 eV": 0.31}, "shares_at_the_fermi_level_percent": {"Pt 5d": 45, "Cu 3d": 19, "Mn 3d": 7, "the rest": 29}, "states_at_the_fermi_level_per_eV_per_atom_of_its_element": {"Mn 3d": 0.22, "Pt 5d": 0.38, "Cu 3d": 0.21}}, "structure": {"cell": {"a": 3.916, "c": 14.359}, "sites": [["Mn", "2a", 0, 0, 0], ["Pt", "8g", 0, 0.5, 0.1262], ["Cu", "2b", 0, 0, 0.5], ["Cu", "4e", 0, 0, 0.2506]], "relaxed_in": "r²SCAN", "starting_structure": "a calculated one from the Alexandria database"}, "ground_state": {"method": "r²SCAN", "program": "our DFT code", "energy_above_hull_meV_per_atom": 7, "magnetic_order": "antiferromagnetic"}, "notes_on_the_results": {"notes": ["Within 1.5 eV of the Fermi level the density of states, per eV and atom and averaged over about 0.1 eV, is highest (2.21) at the lower end of that range. Within 1.5 eV of the Fermi level it is lowest (0.24) at +1.15 eV."]}, "run_times": {"this_property": ["Our DFT code, r²SCAN single point with density of states (16 atoms, 405 k-points, 2,601-point k-mesh for the density of states, spin-polarised): 3.0 min on 16 vCPUs (AMD EPYC)."]}}